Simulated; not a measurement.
{"formula": "YAuSnSeS2", "space_group": "Cmcm", "property": "large polarons", "method": {"name": "r²SCAN+rVV10, by Fröhlich's model and Feynman's solution of it, from the band masses, the Born charges and the vibrations at Γ, with the response to a field in r²SCAN", "program": "dft", "known_error": "In our tests on six simple semiconductors and halides, the electrons' coupling lay within 20% of the value that follows from measurements in five (listed by Devreese, arXiv:cond-mat/0004497) and was half of it in CuCl (whose measured phonon we took from memory), and holes, edges of d or f bands and compounds of Pb, Bi or Po weren't tested."}, "notes": ["Spin–orbit coupling is left out. Where an edge is made of the levels of Au or Sn or Se, other than s levels, it can change that carrier's mass severalfold, and the other values change with the mass.", "Masses are in electron masses, at the polar phonons' energy from each band edge, and α is the Fröhlich coupling. The model leaves out short-range forces, which can trap a carrier whatever its α.", "Here k is in the reciprocal vectors of the cell that is given."], "caution": "Some of these results are doubtful; see the notes after them.", "structure": {"cell": {"a": 4.072, "b": 14.024, "c": 10.43}, "sites": [["Y", "4a", 0, 0, 0], ["Au", "4c", 0, 0.3531, 0.25], ["Sn", "4c", 0, 0.7028, 0.25], ["Se", "4c", 0, 0.0676, 0.25], ["S", "8f", 0, 0.3684, 0.0257]], "relaxed_in": "r²SCAN+rVV10", "starting_structure": "a calculated one from the Open Quantum Materials Database"}, "values": {"electron_frohlich_coupling": null, "electron_polaron_binding_meV": null, "electron_polaron_mass_m_e": null, "hole_frohlich_coupling": null, "hole_polaron_binding_meV": null, "hole_polaron_mass_m_e": null, "mean_longitudinal_polar_phonon_meV": null}, "ground_state": {"method": "r²SCAN+rVV10", "program": "dft", "energy_above_hull_meV_per_atom": 112, "magnetic_order": "none"}, "notes_on_the_results": {"notes": ["A vibration at Γ is imaginary, at 52i cm⁻¹, so the crystal would distort. That vibration's kinetic energy is 74% Sn and 11% Y.", "ε∞ is 10.48. What follows is for the undistorted crystal, and leaves out any vibration that stays imaginary with the long wave's own field. By the others, 1/ε∞ − 1/ε₀, as a mean over directions, is 0.0545. The longitudinal polar modes that screen most lie between 8 and 41 meV. One mean stands for them only roughly. Of all this, only ε∞ counts as a value.", "Electrons, at the zone-boundary point k = (0.5, 0.5, 0): the conductivity mass is 0.20, and α uses ⟨√m⟩² = 0.53. Summed over the polar modes, α is 1.10, and with a mean phonon of 21 meV the length √(ħ/2mω) is 18.5 Å. The polaron is bound by 23.6 meV, and its mass is 0.25. By direction and band, the masses run from about 0.13 to 12 or more, so one mass stands for them only roughly. None of these numbers for the electrons counts as a value, since the crystal would distort, and since in some directions their band turns back short of the energy at which its mass is fitted, which can make the conductivity mass several times too light.", "Holes, at Γ: the conductivity mass is 0.30, and α uses ⟨√m⟩² = 0.36. Summed over the polar modes, α is 0.89, and with a mean phonon of 21 meV the length √(ħ/2mω) is 22.4 Å. The polaron is bound by 19.2 meV, and its mass is 0.36. With the band's anisotropy, the coupling is taken to add to the polaron's mass as α = 1.03 would in a round band. By direction and band, the masses run from about 0.19 to 1.6 or more, so one mass stands for them only roughly. None of these numbers for the holes counts as a value, since the crystal would distort.", "With so narrow a calculated gap, ε∞ and a light band's mass can be far off, and the polarons' values with them.", "The remaining notes are on the crystal's structure and ground state.", "At its size, the gap in r²SCAN+rVV10 is typically 20 to 40% too narrow, by our tests, and can be under half the real one."]}, "run_times": {"this_property": ["r²SCAN+rVV10 finite-difference Γ-point phonons with their ground state (12 atoms, 96 k-points): 48 s on 16 vCPUs (AMD EPYC).", "r²SCAN DFPT permittivity and Born charges with their ground state (12 atoms, 96 k-points, 324-point k-mesh for the density and further k-points of its own for the field's response): 2.5 min on 16 vCPUs (Intel Xeon).", "r²SCAN+rVV10 single point with band energies, 2 runs (12 atoms, 96 k-points): 14 s (bands at 56 k-points) and 22 s (bands at 91 k-points) on 16 vCPUs (Intel Xeon).", "Together these used 63 vCPU-minutes."]}}